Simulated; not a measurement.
{"formula": "CsLaPdO3", "space_group": "C2/m", "property": "relaxed structure and formation energy", "method": {"name": "r²SCAN", "program": "dft", "known_error": "On oxides and halides in our tests, it missed measured formation enthalpies by 0.07 eV per atom and volumes by 1% on average. Its competing phases and elements may have used any of our builds. Put on one zero, their energies agreed within 0.13 meV per atom in nine of ten, but about one magnetic run in fifty ended in another state."}, "notes": ["A learned potential took the relaxation's first steps, and DFT finished it. No distortion of lower symmetry was looked for, except any that an order of spins or orbitals brings, so the crystal may be unstable against one.", "The hull is built from a list of measured and predicted phases of these elements, in the same method. Most of those were relaxed by a learned potential and then loosely by DFT, which in a few left the potential's cell as it was.", "In our tests the cohesive energies of 22 transition metals missed by 0.4 eV per atom on average, and a compound carries its elements' errors in proportion.", "A label such as O1 counts that element's sites, in the structure's order.", "Our list of phases has no other structure of this formula, so none was compared."], "caution": "Some of these results are doubtful; see the notes after them.", "values": {"formation_energy_eV_per_atom": -2.156, "energy_above_hull_meV_per_atom": 0, "cohesive_energy_eV_per_atom": 5.03, "band_gap_eV": 0.64, "gap_is_direct": false, "least_direct_gap_eV": 1.17, "density_g_per_cm3": 6.54, "volume_Å3_per_atom": 18.03, "magnetic_order": "none", "dimensions_of_bonding": 3, "is_polar": false, "nearest_neighbours_Å": {"Pd–O": 2.02, "La–O": 2.42, "Cs–O": 2.93}, "neighbours": {"Cs": "7 O at 2.93 to 3.32 Å", "La": "7 O at 2.42 to 2.62 Å", "Pd": "4 O (2 at 2.02, 1 at 2.03 and 1 at 2.08 Å) [PdO₄ square]", "O1": "2 Pd at 2.02 Å (167° apart), 2 La at 2.43 and 2.48 Å and 2 Cs at 3.12 and 3.32 Å", "O2": "1 Pd at 2.08 Å, 3 La (1 at 2.42 and 2 at 2.62 Å) and 2 Cs at 3.22 Å", "O3": "1 Pd at 2.03 Å, 2 La at 2.51 Å and 3 Cs (1 at 2.93 and 2 at 3.22 Å)"}, "shortest_distances_of_other_pairs_Å": {"La–Pd": 3.26, "Pd–Pd": 3.39, "Cs–Pd": 3.55, "Cs–Cs": 3.7, "La–La": 3.83}, "lowest_mixture_of_other_formulas": [{"formula": "Cs3Pd2O4", "space_group": "Cmcm", "share_of_atoms": 0.5, "formation_energy_eV_per_atom": -1.131, "structure_is_by_analogy": true}, {"formula": "La4PdO7", "space_group": "P-1", "share_of_atoms": 0.333, "formation_energy_eV_per_atom": -3.205, "structure_is_by_analogy": true}, {"formula": "La2O3", "space_group": "P-3m1", "share_of_atoms": 0.139, "formation_energy_eV_per_atom": -3.683, "structure_is_from": "the Materials Project"}, {"formula": "Pd", "share_of_atoms": 0.028}], "energy_above_that_mixture_meV_per_atom": -11}, "structure": {"cell": {"a": 13.595, "b": 4.007, "c": 8.198, "beta": 104.37}, "sites": [["Cs", "4i", 0.1405, 0, 0.0629], ["La", "4i", 0.1493, 0, 0.575], ["Pd", "4i", 0.4901, 0, 0.7023], ["O", "4i", 0.0089, 0, 0.3251], ["O", "4i", 0.3323, 0, 0.6213], ["O", "4i", 0.3556, 0, 0.2429]], "relaxed_in": "r²SCAN", "before_relaxation": {"source": "a calculated one, made by putting other elements into a structure from the Materials Project or the Crystallography Open Database and relaxing it with the learned potential PET-OMat", "space_group": "C2/m", "cell": {"a": 13.662, "b": 4.024, "c": 8.318, "beta": 104.65}, "sites": [["Cs", "4i", 0.1407, 0, 0.0631], ["La", "4i", 0.1496, 0, 0.5748], ["Pd", "4i", 0.4902, 0, 0.7022], ["O", "4i", 0.0091, 0, 0.3292], ["O", "4i", 0.3317, 0, 0.6205], ["O", "4i", 0.3544, 0, 0.2445]]}}, "notes_on_the_results": {"notes": ["With a gap as narrow as this crystal's, r²SCAN can put the wrong valley lowest, as it does in Ge.", "Through its 7 O, La shares edges with 5 La and 4 Pd, and a corner with 1 Pd. Through its 4 O, Pd shares edges with 4 La, and corners with 1 La and 2 Pd (Pd–O–Pd 167°). That count leaves out Cs.", "The formation energy is relative to bcc Cs, double hcp La, fcc Pd (ferromagnetic in r²SCAN, unlike the real metal; the moments lower that metal by about 10 meV per Pd atom) and O₂ molecules.", "The La₄PdO₇ in the mixture lies 6 meV per atom below a measured form, which is in space group C2/m (COD 1000484).", "The relaxed crystal is itself among the listed phases, one from OQMD.", "No moments survive from a start with parallel spins.", "The band gap is indirect, from the zone-boundary point k = (0.5, 0.5, 0) to the zone-boundary point k = (1, 0, 0). The least direct gap lies at the zone-boundary point k = (1, 0, 0). Here k is in the reciprocal axes of the conventional cell.", "In our tests on compounds of Rh, Ir, Pd, Pt or Au with oxygen or a halogen, so narrow a gap in r²SCAN was typically 45 to 65% narrower than HSE06's, which may itself be too wide."]}, "run_times": {"relaxation_and_ground_state": ["r²SCAN single point, 3 runs (12 atoms): from 11 s (60 k-points, spin-polarised) to 21 s (192 k-points) on 4 vCPUs, summing to 48 s.", "r²SCAN relaxation (12 atoms, 108 k-points, 6 steps): 20 s on 4 vCPUs (AMD EPYC 9R45).", "r²SCAN single point with band energies, 2 runs (12 atoms, 120 k-points): 29 s (bands at 28 k-points) and 61 s (bands at 169 k-points) on 4 vCPUs (Intel Xeon).", "Together these used 11 vCPU-minutes."]}}